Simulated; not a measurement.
{"formula": "Fr5IrO6", "space_group": "C2/m", "property": "Mössbauer parameters", "of": {"nucleus": "193Ir"}, "method": {"name": "r²SCAN", "program": "dft", "known_error": "These runs use the DFT code's usual PAW data, as the ground state did."}, "notes": ["The hyperfine field rests on the calculated magnetic order, leaves out its orbital and dipolar parts, which can be as large, and isn't given as a value. It has hardly been tested at this nucleus, and may be several times off.", "Spin–orbit coupling is left out, which can move the gradients at and beside Ir. In our tests it moved some heavy elements' by next to nothing, and Bi's in Bi₂Se₃ by over half.", "The gradients are those of the magnetic state, whose order, uneven filling of the orbitals or slight distortion can give a site a gradient or an asymmetry that the structure's symmetry forbids.", "The gradient at Ir depends on how its open d shell is filled, which spin–orbit coupling, left out here, can change. In our tests on four salts of Fe with nearly degenerate d orbitals, the splittings were mostly 1.6 to 3 times too large.", "The remaining notes are on the crystal's structure and ground state.", "Nearly all the compounds of Fr from which the hull is built are copies of like elements' compounds, so a missing competing phase is likelier than usual.", "Without a U, r²SCAN can turn an insulating oxide or halide with moments into a metal.", "The magnetic orders were compared without spin–orbit coupling, which is strong on Ir, and can change which is lowest.", "r²SCAN can give a metal moments that are too large, or that the real one lacks, and can choose the wrong order."], "caution": "The crystal's structure or ground state is in some doubt; see the notes after the results.", "structure": {"cell": {"a": 7.112, "b": 12.357, "c": 6.851, "beta": 110.61}, "sites": [["Fr", "2a", 0, 0, 0], ["Fr", "4g", 0, 0.3394, 0], ["Fr", "4h", 0, 0.1686, 0.5], ["Ir", "2d", 0, 0.5, 0.5], ["O", "4i", 0.3371, 0, 0.6789], ["O", "8j", 0.1693, 0.3909, 0.6725]], "relaxed_in": "r²SCAN", "starting_structure": "a guess, made by putting other elements into another crystal's structure, with its cell estimated from like compounds, by learned potentials and a fit to DFT's volumes"}, "values": {"sites": {"Ir": {"isomer_shift_mm_per_s": 1.29, "quadrupole_splitting_mm_per_s": -1.5, "Vzz_1e21_V_per_m2": -9.09, "asymmetry": 0.67, "Vzz_axis": "at 77° to its shortest bond (to O)", "contact_hyperfine_field_T": null}}}, "ground_state": {"method": "r²SCAN", "program": "dft", "energy_above_hull_meV_per_atom": 14, "magnetic_order": "ferromagnetic", "kind_of_order_is_decided_in_this_method": false}, "notes_on_the_results": {"notes": ["The parameters are for atoms at rest. Velocities are for the γ ray of 73 keV. The splitting has the sign of eQVzz, for the ground level's tabulated quadrupole moment Q of +751 mb (Stone, IAEA, INDC(NDS)-0833, 2021).", "At Ir the calculation gives a contact hyperfine field of −61.2 T, counted as positive along the crystal's net spin moment.", "By Löwdin's projections in the DFT code, Ir's d orbitals hold 6.48 electrons, and dxy + dx²−y² − (dxz + dyz)/2 − dz² is −0.17, with z along the axis of Vzz. These counts move charge from anions to cations, so they compare only between sites with like neighbours, and to about 0.03 electron. A positive imbalance makes Vzz more positive, but uneven p orbitals, which aren't counted, often outweigh it.", "The isomer shift is against Ir metal, from the density at the nucleus by a straight line that is fitted to the measured shifts of 7 sites. So few sites make the known error itself unsure, and five of them are complex ions, which we calculated in salts of our own choice.", "The remaining notes are on the crystal's structure and ground state.", "The magnetic order is undecided, since the lowest states are too close to rank with confidence."]}, "run_times": {"this_property": ["r²SCAN single point with electric field gradients (12 atoms, 810 k-points, spin-polarised): 5.0 min on 16 vCPUs (Intel Xeon).", "r²SCAN single point with electric field gradients on a coarser k-mesh as a check (12 atoms, 320 k-points, spin-polarised): 92 s on 16 vCPUs (Intel Xeon).", "r²SCAN single point (12 atoms, 320 k-points, spin-polarised): 82 s on 16 vCPUs (Intel Xeon).", "Together these used 2.1 vCPU-hours."]}}